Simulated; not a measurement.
{"material": "AlN with Zr on 6.25% of the cation sites and compensating vacancies on 2.08% of the cation sites, as a (0001) film at +1% biaxial strain", "wanted": "its permittivity, stiffness and piezoelectric constants", "series": ["AlN with 3 X on cation sites and 1 cation vacancy, in a cell of 48 formula units, as a film at +1% strain: the element X changes", "AlN with 3 Zr on cation sites and 1 cation vacancy, in a cell of 48 formula units, as a film: the strain changes"], "method": "Plane-wave PAW DFT in our DFT code, at 0 K, in a neutral periodic cell of 48 formula units, Al44Zr3N48, with a smooth cutoff centred at 570 eV (510 in HSE06). Structures were searched with the learned potential PET-MAD, and relaxed on the forces of r²SCAN+rVV10. The cations are in one fixed quasi-random arrangement. Vacancies and guest anions are on the lowest sites that a search of the stress-free phase found. The film is a bulk cell with no surfaces, whose plane is held at this strain from the same composition's stress-free wurtzite phase (positive is tensile). Its height is free. Values in r²SCAN, PBEsol and LDA are each relaxed again in that functional, on its own lattice. Gaps are between the last filled and the first empty level on four k-points that include Γ, after a search for lower electronic states, and HSE06's are on the r²SCAN+rVV10 structures. Optical permittivities and Born charges are by perturbation theory, on k-points that our DFT code refines. The ions' harmonic response, the stiffness and the Berry phases are by finite differences on the k-point (¼, ¼, ¼).", "definitions": "Permittivities are relative and at fixed strain, stiffnesses are at fixed field, and piezoelectric constants are the proper ones. All are those of one domain, with no part from moving walls, hopping defects or a change of phase. Axis 3 is c, from a cation to the anion that it bonds along c, and the tensors are averaged about it. d33f = e33/C33 and e31f = e31 − e33·C13/C33 are a clamped film's, kt² = e33²/(e33² + ε₀·ε33·C33), and the sound speed is the longitudinal one at open circuit. Stiffnesses are the slopes of the stress in the strained state, and C13 is that of σ3. The effective polar frequency is that at which one vibration with all the Born charges' strength would give the ions' part of the permittivity. The shifts are means along axis 3, for a field or a strain along it, and linearity is tested only there. Coordinations are Hoppe's effective ones.", "known_errors": ["Mean errors of r²SCAN+rVV10 against measurements at room temperature, with marks that were set beforehand: undoped wurtzites' stiffness, 5% on 15 values (mark 10%); undoped wurtzites' piezoelectric constants, 17% on 6 values (mark 20%); undoped wurtzites' static permittivity, 8% on 5 values (mark 15%); AlScN's stiffness, 5% on 14 values (mark 10%) and 8% on 6 changes with doping (mark 50%); AlScN's piezoelectric constants e, 10% on 11 values (mark 20%) and 22% on 2 changes with doping (mark 50%); AlScN's piezoelectric constants d, 13% on 7 values (mark 30%); d33 in wurtzite alloys other than AlScN, 57% on 4 values (mark 30%), which misses; their gain in d33, 37% on 6 changes with doping (mark 50%); AlN alloys' coupling, 36% on 7 values (mark 30%) and 65% on 2 changes with doping (mark 50%), which misses; AlN alloys' sound speed, 6% on 5 values (mark 7%) and 20% on 3 changes with doping (mark 50%); AlN alloys' static permittivity, 19% on 8 values (mark 20%); wurtzites' optical permittivity, 12% on 11 values (mark 10%) and 37% on 5 changes with doping (mark 50%), which misses.", "For AlN and its alloys alone, the sizes were off by these amounts: static permittivity −35 to +15% (9 values); constants e −13 to +24% (14 values); constants d −22 to +28% (9 values); coupling −4 to +94% (7 values); stiffness −16 to +14% (19 values); optical permittivity −6 to −3% (3 values).", "Most alloys' measured values are films' or resonators', and laboratories differ by up to about half, so that error may not all be the method's. Strained films, GaN's piezoelectric constants and hosts other than AlN, GaN and ZnO weren't checked against measurements.", "Against denser k-meshes, in three alloys, the semilocal permittivities, stiffnesses and e33 moved by 0.2% at most, and the shears' e by under 2%.", "In 8 polar cells VASP, along our DFT code's patterns of shifts, differed on average by 12.6% in the ions' part of ε33, 1.2% in e33 and 0.3% in C33.", "In 12 nitride alloys, the standard deviation between two or three quasi-random arrangements was 0 to 8% in e33, 1 to 12% in d33f and 0 to 5% in ε33."], "phases": {"wurtzite": {"static_permittivity_33": {"r²SCAN+rVV10": 11.83, "r²SCAN": 11.85, "PBEsol": 12.78, "LDA": 12.48}, "static_permittivity_11": {"r²SCAN+rVV10": 8.51, "r²SCAN": 8.53, "PBEsol": 9.04, "LDA": 8.84}, "optical_permittivity_33": {"r²SCAN+rVV10": 4.68, "r²SCAN": 4.66, "PBEsol": 5.11, "LDA": 5.02}, "optical_permittivity_11": {"r²SCAN+rVV10": 4.47, "r²SCAN": 4.46, "PBEsol": 4.86, "LDA": 4.77}, "e33_C_per_m2": {"r²SCAN+rVV10": 2.25, "r²SCAN": 2.21, "PBEsol": 2.38, "LDA": 2.44}, "e31_C_per_m2": {"r²SCAN+rVV10": -0.56, "r²SCAN": -0.53, "PBEsol": -0.6, "LDA": -0.63}, "e15_C_per_m2": {"r²SCAN+rVV10": -0.22, "r²SCAN": -0.2, "PBEsol": -0.24, "LDA": -0.26}, "d33f_pm_per_V": {"r²SCAN+rVV10": 7.65, "r²SCAN": 7.5, "PBEsol": 8.97, "LDA": 8.82}, "e31f_C_per_m2": {"r²SCAN+rVV10": -1.41, "r²SCAN": -1.34, "PBEsol": -1.58, "LDA": -1.65}, "thickness_coupling_kt2_percent": {"r²SCAN+rVV10": 14.1, "r²SCAN": 13.6, "PBEsol": 15.9, "LDA": 16.3}, "C33_GPa": {"r²SCAN+rVV10": 294, "r²SCAN": 294, "PBEsol": 265, "LDA": 277}, "C11_GPa": {"r²SCAN+rVV10": 353, "r²SCAN": 352, "PBEsol": 329, "LDA": 344}, "C12_GPa": {"r²SCAN+rVV10": 130, "r²SCAN": 127, "PBEsol": 127, "LDA": 135}, "C13_GPa": {"r²SCAN+rVV10": 111, "r²SCAN": 108, "PBEsol": 110, "LDA": 116}, "C44_GPa": {"r²SCAN+rVV10": 118, "r²SCAN": 119, "PBEsol": 109, "LDA": 113}, "sound_speed_along_c_km_per_s": {"r²SCAN+rVV10": 10.0, "r²SCAN": 9.99, "PBEsol": 9.62, "LDA": 9.75}, "gap_eV": {"r²SCAN+rVV10": 2.88, "r²SCAN": 2.89, "PBEsol": 2.46, "LDA": 2.44, "HSE06": 3.73}, "lattice_constants_A": {"r²SCAN+rVV10": [3.18, 4.921], "r²SCAN": [3.184, 4.93], "PBEsol": [3.189, 4.921], "LDA": [3.165, 4.881]}, "what_explains_them_in_r²SCAN+rVV10": {"c_over_a": 1.547, "mean_u": 0.391, "least_and_most_buckling_of_a_column_A": [0.32, 0.6], "volume_per_cation_site_A3": 21.56, "density_g_per_cm3": 3.424, "by_element": {"Al": {"coordination": 4.0, "bond_A": 1.901, "bader_charge_e": 2.5, "born_charge_11_33_e": [2.57, 2.75], "shift_against_N_pm_per_MV_per_cm": 0.27, "shift_against_N_pm_per_percent_of_strain": 1.14}, "Zr": {"coordination": 4.0, "bond_A": 2.067, "bader_charge_e": 2.32, "born_charge_11_33_e": [3.71, 4.27], "shift_against_N_pm_per_MV_per_cm": 0.67, "shift_against_N_pm_per_percent_of_strain": 2.4}, "N": {"coordination": 3.9, "bond_A": 1.907, "bader_charge_e": -2.43, "born_charge_11_33_e": [-2.59, -2.79]}}, "mean_stress_in_the_plane_GPa": 4.2, "vacancies'_and_guest_anions'_sites": [{"what": "cation vacancy", "bonded_sites": ["N", "N", "N", "N"], "nearest_dopant_A": 3.1}], "effective_polar_frequency_11_33_per_cm": [638, 515], "ions'_part_of_the_permittivity_33": {"linear": 7.15, "between fields of ±1 MV/cm": 7.15}, "with_the_ions_clamped": {"e33_C_per_m2": -0.37, "C33_GPa": 425}, "ions'_part_of_e33_C_per_m2": {"linear": 2.61, "between strains of ±0.5%": 2.62}}}}, "changes": {"from": "AlN with Zr on 6.25% of the cation sites and compensating vacancies on 2.08% of the cation sites, as a (0001) film at 0% biaxial strain", "the wurtzite phase's static permittivity along c": {"r²SCAN+rVV10": 0.16, "r²SCAN": 0.14, "PBEsol": 0.2, "LDA": 0.23, "methods_agree_on_the_sign": "yes"}, "the wurtzite phase's e33, in C/m²": {"r²SCAN+rVV10": 0.16, "r²SCAN": 0.15, "PBEsol": 0.18, "LDA": 0.2, "methods_agree_on_the_sign": "yes"}, "the wurtzite phase's d33 with its plane clamped, in pm/V": {"r²SCAN+rVV10": 1.12, "r²SCAN": 1.03, "PBEsol": 1.39, "LDA": 1.45, "methods_agree_on_the_sign": "yes"}, "the wurtzite phase's thickness coupling kt², in %": {"r²SCAN+rVV10": 2.4, "r²SCAN": 2.2, "PBEsol": 2.9, "LDA": 3.1, "methods_agree_on_the_sign": "yes"}, "the wurtzite phase's C33, in GPa": {"r²SCAN+rVV10": -25, "r²SCAN": -24, "PBEsol": -25, "LDA": -28, "methods_agree_on_the_sign": "yes"}}, "r²SCAN+rVV10_structure_of_the_wurtzite_phase": {"cell_A": [[9.541, 0.0, 0.0], [0.0, 11.017, 0.0], [0.0, 0.0, 9.843]], "fractional_positions": {"Al": "0.0011 0.0033 0.0014; 0.1638 0.2538 0.0003; 0.0012 0.1666 0.2509; 0.1641 0.4182 0.2499; 0.9954 0.0005 0.5018; 0.1630 0.2565 0.5029; 0.9992 0.1686 0.7529; 0.1620 0.4198 0.7562; 0.9950 0.4989 0.0004; 0.1656 0.7474 0.0007; 0.0038 0.6650 0.2519; 0.1603 0.9125 0.2449; 0.9987 0.4989 0.5017; 0.1620 0.7453 0.5022; 0.9999 0.6659 0.7500; 0.1622 0.9157 0.7563; 0.3304 0.0009 0.0051; 0.4997 0.2488 0.0040; 0.3296 0.1715 0.2455; 0.4968 0.4105 0.2548; 0.5032 0.2494 0.4989; 0.3303 0.1654 0.7583; 0.3317 0.5000 0.0045; 0.4929 0.7559 0.9934; 0.3287 0.6670 0.2522; 0.5025 0.9164 0.2457; 0.3288 0.5022 0.4982; 0.5066 0.7440 0.5025; 0.3295 0.6709 0.7506; 0.5026 0.9158 0.7544; 0.6683 0.0006 0.9999; 0.8347 0.2522 0.9996; 0.6683 0.1651 0.2493; 0.8366 0.4086 0.2495; 0.6726 0.9989 0.5011; 0.8342 0.2490 0.5017; 0.6701 0.1617 0.7530; 0.8393 0.4178 0.7572; 0.8422 0.7580 0.9942; 0.8372 0.9192 0.2506; 0.6744 0.5024 0.4883; 0.8322 0.7494 0.5013; 0.6733 0.6697 0.7662; 0.8358 0.9178 0.7509", "Zr": "0.3317 0.9993 0.4899; 0.5040 0.4183 0.7476; 0.6679 0.6566 0.2070", "N": "0.0013 0.0023 0.1941; 0.1644 0.2525 0.1938; 0.0024 0.1658 0.4454; 0.1648 0.4190 0.4429; 0.0016 0.0017 0.6941; 0.1678 0.2520 0.6966; 0.0027 0.1651 0.9443; 0.1661 0.4200 0.9480; 0.9983 0.5008 0.1954; 0.1662 0.7477 0.1937; 0.9981 0.6646 0.4450; 0.1517 0.9085 0.4390; 0.0021 0.5016 0.6927; 0.1647 0.7532 0.6940; 0.0017 0.6672 0.9418; 0.1663 0.9154 0.9493; 0.3306 0.0007 0.2054; 0.4990 0.2454 0.1974; 0.3308 0.1803 0.4397; 0.4982 0.4166 0.4564; 0.3308 0.9979 0.7006; 0.4998 0.2332 0.6908; 0.3297 0.1644 0.9502; 0.4772 0.4053 0.9448; 0.3335 0.5005 0.1997; 0.4817 0.7561 0.1875; 0.3333 0.6695 0.4454; 0.5135 0.9094 0.4402; 0.3199 0.5084 0.6902; 0.5014 0.7494 0.6977; 0.3312 0.6668 0.9425; 0.4962 0.9230 0.9461; 0.6682 0.9978 0.1931; 0.8354 0.2438 0.1945; 0.6671 0.1642 0.4432; 0.8391 0.4117 0.4448; 0.6678 0.9969 0.6941; 0.8318 0.2480 0.6934; 0.6661 0.1658 0.9454; 0.8522 0.4062 0.9399; 0.6659 0.4798 0.2232; 0.8529 0.7581 0.1888; 0.6697 0.6689 0.4383; 0.8345 0.9166 0.4439; 0.6846 0.5110 0.6885; 0.8357 0.7529 0.6961; 0.6678 0.6903 0.9585; 0.8374 0.9235 0.9425"}}, "run_times": ["one phase's search with PET-MAD, and its r²SCAN+rVV10 relaxations in our DFT code, 2 runs (95 atoms): 582 to 1,042 s each on 4 vCPUs (AMD EPYC).", "one phase's r²SCAN+rVV10 relaxations in our DFT code as a clamped film, with starts and steps from PET-MAD (95 atoms): 231 s on 8 vCPUs (Intel Xeon).", "r²SCAN+rVV10 relaxations and responses to fields and strains, for 1 phase, in our DFT code (95 atoms): 829 s on 16 vCPUs (Intel Xeon).", "the phases relaxed again in r²SCAN, in our DFT code, with steps from PET-MAD (95 atoms): 125 s on 8 vCPUs (Intel Xeon).", "r²SCAN relaxations and responses to fields and strains, for 1 phase, in our DFT code (95 atoms): 486 s on 16 vCPUs (Intel Xeon).", "the phases relaxed again in PBEsol, in our DFT code, with steps from PET-MAD (95 atoms): 64 s on 8 vCPUs (AMD EPYC).", "PBEsol relaxations and responses to fields and strains, for 1 phase, in our DFT code (95 atoms): 465 s on 16 vCPUs (Intel Xeon).", "the phases relaxed again in LDA, in our DFT code, with steps from PET-MAD (95 atoms): 156 s on 8 vCPUs (Intel Xeon).", "LDA relaxations and responses to fields and strains, for 1 phase, in our DFT code (95 atoms): 472 s on 16 vCPUs (Intel Xeon).", "HSE06 single points in our DFT code, with a search for lower electronic states (95 atoms): 432 s on 16 vCPUs (Intel Xeon)."]}